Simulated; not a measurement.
{"formula": "CuAgAu3", "space_group": "C2/m", "property": "Bader charges", "method": {"name": "r²SCAN, with Bader's analysis of the density", "program": "our DFT code", "known_error": "In our tests on over 100 crystals, our DFT code's and VASP's mean charges of an element differed by 0.01 e in the median, and by about 0.3 e at most, in perchlorates, where our DFT code's match a calculation with all the electrons."}, "notes": ["Sites are numbered by element in the order of the structure's list, and are given only where an element's atoms differ by 0.05 e or more.", "A Bader charge is not an oxidation state: in a salt it's usually smaller, and in an alloy it also counts how the atoms share the space.", "Our own script averages the atoms' charges, and gives any maximum of the density on a bond between two like atoms of a non-metal or metalloid to those atoms.", "Electrons between the atoms, as in an electride, count as an atom's unless the density has a maximum there.", "The values leave out spin–orbit coupling."], "caution": "The crystal's structure or ground state is in some doubt; see the notes after the results.", "values": {"mean_charges_e": {"Cu": 0.37, "Ag": 0.19, "Au": -0.19}, "charges_of_unlike_sites_e": {"Au1": -0.2, "Au2": -0.14, "Au3": -0.22}, "mean_basin_volumes_Å3": {"Cu": 11.7, "Ag": 15.3, "Au": 18.6}}, "structure": {"cell": {"a": 17.265, "b": 2.821, "c": 7.264, "beta": 110.52}, "sites": [["Cu", "4i", 0.1126, 0, 0.4791], ["Ag", "4i", 0.1748, 0, 0.9032], ["Au", "4i", 0.2481, 0, 0.328], ["Au", "4i", 0.4097, 0, 0.872], ["Au", "4i", 0.4706, 0, 0.3003]], "relaxed_in": "r²SCAN", "starting_structure": "a calculated one from the Alexandria database"}, "ground_state": {"method": "r²SCAN", "program": "our DFT code", "energy_above_hull_meV_per_atom": 55, "magnetic_order": "none"}, "notes_on_the_results": {"notes": ["The remaining notes are on the crystal's structure and ground state.", "The crystal's relaxation moved far from the starting structure."]}, "run_times": {"this_property": ["Our DFT code, r²SCAN single point with Bader charges (10 atoms, 648 k-points): 30 s on 16 vCPUs (Intel Xeon)."]}}